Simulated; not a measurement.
{"formula": "CuIn3P2Te2", "space_group": "P-4m2", "property": "point defect", "of": {"defect": "Mg on Cu's site"}, "method": {"name": "r²SCAN+rVV10 supercell at one k-point, searched from several starting structures in PBEsol, corrected for its size, and set against HSE06's band edges", "program": "VASP 6.6.1, with our DFT code for the band edges and the permittivity, and pydefect 0.10.1 for the correction", "known_error": "Twenty donors' levels were 0.15 eV from measured ones on average, but the seven deeper than 0.1 eV were 0.4 off and the worst 1.4; formation energies were 0.5 eV off for Schottky and Frenkel pairs, nearly all in halides, and a like calculation of neutral oxygen vacancies was 0.8 eV off."}, "notes": ["Charges from +1 to −1 were calculated, in a supercell of 48 atoms whose images lie 9.5 Å apart. There, at one mean-value k-point, away from Γ, VASP relaxed nine defect structures with PBEsol, and then, with r²SCAN+rVV10, the best at each charge that the defect held. A relaxation stops, often at its first step in the second functional, once it is predicted to gain under 4 meV more in the first or 8 meV in the second, and that gain is counted. One that runs out of steps may have up to 50 meV left. The size correction (after Kumagai and Oba) uses a static permittivity of 12.0 to 12.2 by axis, from our DFT code's perturbation theory with r²SCAN. That functional gives this crystal a direct gap of only 0.32 eV, so the permittivity is a rough one, from a coarse k-mesh that avoids the points of high symmetry.", "Only the nearest neighbours are listed, so longer bonds may be left out.", "The remaining notes are on the crystal's structure and ground state.", "The ground state's two gaps alone don't show whether spin–orbit coupling has inverted the bands.", "r²SCAN+rVV10 puts Cu's and Ag's filled d levels too high, so such a compound's gap is typically 0.6 to 1.1 eV too narrow, and can close.", "With spin–orbit coupling a gap in r²SCAN+rVV10 is usually too narrow, unless the bands are inverted, so it needn't be nearer the real one than the gap without."], "caution": "Some of these results are doubtful; see the notes after them.", "structure": {"cell": {"a": 4.262, "c": 12.137}, "sites": [["Cu", "1a", 0, 0, 0], ["In", "1d", 0, 0, 0.5], ["In", "2f", 0.5, 0.5, 0.2639], ["P", "2g", 0, 0.5, 0.3817], ["Te", "2g", 0, 0.5, 0.8845]], "relaxed_in": "r²SCAN+rVV10", "starting_structure": "a calculated one, made by putting other elements into a structure from the Materials Project or the Crystallography Open Database and relaxing it with the learned potential PET-OMat"}, "values": {"host_band_gap_eV": 0.8, "stable_charges": [1, 0], "transition_levels": [{"charges": "+1/0", "above_valence_band_eV": 0.8, "below_conduction_band_eV": 0.01, "kind": "shallow donor"}], "formation_energy_with_fermi_level_at_valence_band_top_eV": {"+1": -0.09, "0": 0.71}, "formation_energy_with_fermi_level_in_mid_gap_eV": 0.32, "growth_for_these_energies": {"favours_the_defect": "most", "chemical_potentials_from_elements_at_0_K_eV": {"Mg": -1.7, "Cu": -0.07}, "in_equilibrium_with": ["the phases into which the crystal would decompose, in its place", "solid Cu₂P from Alexandria", "solid InP from the Materials Project", "solid InTe (structure by analogy)", "solid CuIn₅Te₈ from the Materials Project", "solid MgIn₂Te₄ from the Materials Project"]}}, "ground_state": {"method": "r²SCAN+rVV10", "program": "our DFT code", "energy_above_hull_meV_per_atom": 12, "magnetic_order": "none"}, "notes_on_the_results": {"notes": ["Aligned by the mean electrostatic potential, HSE06's valence-band top lies 0.38 eV below r²SCAN+rVV10's, and its conduction-band bottom 0.11 eV above r²SCAN+rVV10's, whose gap is 0.31 eV with the supercell's settings. These values leave out spin–orbit coupling, which narrows the ground state's gap by 0.12 eV. Unless it is said below, a deep level stays put while those edges move, so its depth changes by that edge's shift.", "The level (+1/0) is shallow: no deeper state of its electron was found by a search that began in PBEsol, and a hydrogen-like model with a calculated band mass of 0.084 free-electron masses binds it by under 0.01 eV.", "At a charge of +1, it has 4 Te at 2.73 Å, where Cu had 4 Te at 2.55 Å.", "These energies put the crystal 12 meV per atom above its competing phases of other formulas, which is within the functional's error, so it is taken as level with them, which narrows the chemical potentials' range or fixes them.", "At a charge of −1 the extra electrons spread widely from each of the search's usual starting structures that settled in PBEsol, whose conduction band lies too low. So three distorted starting structures were relaxed again at a k-point where that band lies 0.49 eV higher. None gave a settled structure with those electrons localised in the gap. A DX centre isn't ruled out.", "With the Fermi level less than 0.09 eV above the valence-band top its energy is below zero, so it would form until it had pushed the Fermi level back."]}, "run_times": {"this_property": ["Our DFT code, r²SCAN single point, 2 runs (8 atoms): 10 s (50 k-points) and 14 s (243 k-points) on 4 vCPUs (AMD EPYC).", "Our DFT code, r²SCAN single point with band energies, 4 runs (8 atoms): from 10 s (147 k-points, bands at 4 k-points) to 25 s (100 k-points, bands at 78 k-points) on 4 vCPUs (AMD EPYC), summing to 58 s.", "Our DFT code, HSE06 single point with band energies (8 atoms, 147 k-points, bands at 3 k-points): 2.2 min on 16 vCPUs (AMD EPYC).", "Our DFT code, HSE06 single point (8 atoms, 147 k-points): 69 s on 16 vCPUs (AMD EPYC).", "Our DFT code, r²SCAN DFPT permittivity and Born charges with their ground state (8 atoms, 36 k-points): 4.1 min on 4 vCPUs (AMD EPYC).", "Our DFT code, r²SCAN DFPT Γ-point phonons with their ground state (8 atoms, 36 k-points): 12 min on 4 vCPUs (AMD EPYC).", "pydefect, finite-size charge corrections, 8 runs: 3 s each on 4 vCPUs (AMD EPYC), summing to 24 s.", "Its runs, timed or not, include those on the perfect crystal, and any on an element, but not those behind its hull of competing phases."]}}